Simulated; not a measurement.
{"formula": "Cs3CeAc3S8", "space_group": "R-3m", "property": "orbital make-up of the electronic states", "method": {"name": "r²SCAN+rVV10, with Löwdin's projections of the states", "program": "our DFT code", "known_error": "In our tests on 61 crystals, our DFT code and VASP agreed within 0.05 eV on a centre and 1 point on a share nine times in ten, but another choice of orbitals often changes a share by 10 to 60% of itself, and typically moves a centre by 0.1 eV, or by 0.3 for an early metal's d and 0.7 for a metal's p."}, "notes": ["Our DFT code projects the states on free atoms' orbitals, made orthogonal by Löwdin's method, and our own script averages over energy, so counts and shares are approximate.", "A shell's centre is the mean energy of the middle 80% of its filled states, over all its element's atoms, and its marks are the means around their 10% and 90% points. Its count includes its share of the bonds, so a formally empty shell has one too.", "Energies are from the valence-band top, and states are counted down to −12 eV, or −17 for Cs 5p, Ce 5d, Ac 6d and S 3p. A shell may have gaps between its marks, so its centre is a mean and needn't be a level. Weight in a distant band can pull a mark far out, and the centre too.", "The shares of the highest filled and the lowest empty state are means over any states that are degenerate with them. Those within 0.3 eV can differ, since a flatter band nearby can outweigh that state.", "The rest of the states lies in shells that aren't named, such as most elements' outer s, or in no orbital, as between the atoms. Most metals' empty p shells aren't projected on, so their neighbours' counts and shares take in part of that weight.", "The empty d shell of Cs isn't projected on, so the other atoms' shares take in part of that weight.", "The d shells of Ce and Ac are wide enough to take in part of the neighbours' states, so their weight in the filled states can be too high.", "The f shell of Ac is empty in the free atom, so its count is mixed in from other states, and its weight in the filled states depends much on the projection.", "These states are calculated without spin–orbit coupling, which would split Ce 4f and Cs 5p.", "The remaining notes are on the crystal's structure and ground state.", "r²SCAN leaves the 4f electron of trivalent Ce at the Fermi level, which can make an insulator a metal. A partly filled 4f shell has several states in r²SCAN, and a calculation can end in one that is up to 0.1 eV per atom above the lowest.", "The gap in r²SCAN+rVV10 is typically 20 to 30% too narrow, by our tests.", "With spin–orbit coupling a gap in r²SCAN+rVV10 is usually too narrow, so it needn't be nearer the real one than the gap without."], "caution": "The crystal's structure or ground state is in some doubt; see the notes after the results.", "structure": {"cell": {"a": 8.734, "c": 24.371}, "sites": [["Cs", "9d", 0.5, 0, 0.5], ["Ce", "3a", 0, 0, 0], ["Ac", "9e", 0.5, 0, 0], ["S", "6c", 0, 0, 0.2685], ["S", "18h", 0.1546, 0.8454, 0.0604]], "relaxed_in": "r²SCAN+rVV10", "starting_structure": "a calculated one from the Alexandria database"}, "values": {"filled_shells": {"Cs 5p": {"electrons_per_atom": 6.0, "centre_eV": -7.36, "lower_mark_eV": -7.6, "upper_mark_eV": -7.2}, "Ce 5d": {"electrons_per_atom": 2.1, "centre_eV": null, "lower_mark_eV": null, "upper_mark_eV": -0.8}, "Ce 4f": {"electrons_per_atom": 1.0, "centre_eV": -0.37, "lower_mark_eV": -1.0, "upper_mark_eV": -0.2}, "Ac 6d": {"electrons_per_atom": 1.7, "centre_eV": null, "lower_mark_eV": null, "upper_mark_eV": -0.6}, "Ac 5f": {"electrons_per_atom": 0.5, "centre_eV": -1.84, "lower_mark_eV": -10.2, "upper_mark_eV": -0.2}, "S 3p": {"electrons_per_atom": 4.8, "centre_eV": -0.91, "lower_mark_eV": -1.8, "upper_mark_eV": -0.2}}, "shares_within_0.3_eV_of_the_valence_band_top_percent": {"S 3p": 85, "Ce 4f": 6, "Ac 5f": 4, "Ac 6d": 1, "the rest": 4}, "shares_within_0.3_eV_of_the_conduction_band_bottom_percent": {"Ce 4f": 95, "S 3p": 3, "Ac 6d": 1, "the rest": 1}, "shares_of_the_highest_filled_state_percent": {"S 3p": 90, "Ac 5f": 6, "Ac 6d": 1, "the rest": 3}, "shares_of_the_lowest_empty_state_percent": {"Ce 4f": 99}}, "ground_state": {"method": "r²SCAN+rVV10", "program": "our DFT code", "energy_above_hull_meV_per_atom": 42, "magnetic_order": "none"}, "notes_on_the_results": {"notes": ["Part of Ce 5d lies far down, among the s bands, which pull its lower mark down to −10.6 eV, and can pull its centre too, which comes out at −2.56 eV, so neither is given as a value.", "Part of Ac 6d lies far down, among the s bands, which pull its lower mark down to −10.9 eV, and can pull its centre too, which comes out at −2.86 eV, so neither is given as a value.", "The highest energy at which Cs 5p holds most of the states is −7.13 eV, and the next band begins 4.75 eV above that.", "The remaining notes are on the crystal's structure and ground state.", "Its Ce comes out tetravalent, with no moment, which is doubtful in a compound without N, O, F or Cl: in our tests Ce was trivalent in all 30 such compounds that had a gap and a measured structure, though most of their formulas ask for that. So the real crystal, if it exists, may have moments on Ce, and then a narrower gap or none, whatever the method's usual error."]}, "run_times": {"this_property": ["Our DFT code, r²SCAN+rVV10 single point with density of states (15 atoms, 4×4×4 k-mesh, 8×8×8 k-mesh for the density of states): 83 s on 16 vCPUs (Intel Xeon)."]}}